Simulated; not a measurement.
{"formula": "Ba5Rh2Au", "space_group": "I4/mcm", "property": "orbital make-up of the electronic states", "method": {"name": "r²SCAN, with Löwdin's projections of the states", "program": "our DFT code", "known_error": "In our tests on 61 crystals, our DFT code and VASP agreed within 0.05 eV on a centre and 1 point on a share nine times in ten, but another choice of orbitals often changes a share by 10 to 60% of itself, and typically moves a centre by 0.1 eV, or by 0.3 for an early metal's d and 0.7 for a metal's p."}, "notes": ["Our DFT code projects the states on free atoms' orbitals, made orthogonal by Löwdin's method, and our own script averages over energy, so counts and shares are approximate.", "A shell's centre is the mean energy of the middle 80% of its filled states, over all its element's atoms, and its marks are the means around their 10% and 90% points. Its count includes its share of the bonds, so a formally empty shell has one too.", "Energies are from the Fermi level, and states are counted down to −12 eV, or −17 for Ba 5p. A shell may have gaps between its marks, so its centre is a mean and needn't be a level. Weight in a distant band can pull a mark far out, and the centre too.", "Densities of states are of both spins, and are converged to about 5%, except beside narrow peaks and in dips. Those at the Fermi level are averaged over about 0.1 eV, so beside a steep edge they take in its tail.", "The rest of the states lies in shells that aren't named, such as most elements' outer s, or in no orbital, as between the atoms. Most metals' empty p shells aren't projected on, so their neighbours' counts and shares take in part of that weight.", "The empty d shell of Ba is projected on for the shares, and not for the counts.", "The d shell of Ba is wide enough to take in part of the neighbours' states, so its weight at the Fermi level can be too high.", "These states are calculated without spin–orbit coupling, which would split Au 5d and Ba 5p."], "values": {"filled_shells": {"Ba 5p": {"electrons_per_atom": 6.0, "centre_eV": -14.06, "lower_mark_eV": -14.6, "upper_mark_eV": -13.6}, "Rh 4d": {"electrons_per_atom": 9.0, "centre_eV": -1.68, "lower_mark_eV": -2.3, "upper_mark_eV": -1.0}, "Au 5d": {"electrons_per_atom": 9.9, "centre_eV": -4.43, "lower_mark_eV": -4.5, "upper_mark_eV": -4.4}}, "states_at_the_fermi_level_per_eV_per_atom": 0.81, "mean_states_per_eV_per_atom_in_ranges_from_the_fermi_level": {"−1.5 to 0 eV": 0.9, "−0.3 to 0 eV": 0.54, "0 to 0.3 eV": 0.72, "0 to 1.5 eV": 0.93}, "shares_at_the_fermi_level_percent": {"Ba 5d": 61, "Rh 4d": 11, "Au 5d": 1, "the rest": 27}, "states_at_the_fermi_level_per_eV_per_atom_of_its_element": {"Ba 5d": 0.79, "Rh 4d": 0.36, "Au 5d": 0.033}}, "structure": {"cell": {"a": 8.377, "c": 15.623}, "sites": [["Ba", "4c", 0, 0, 0], ["Ba", "16l", 0.1711, 0.6711, 0.1323], ["Rh", "8h", 0.3788, 0.8788, 0], ["Au", "4a", 0, 0, 0.25]], "relaxed_in": "r²SCAN", "starting_structure": "a calculated one from the Alexandria database"}, "ground_state": {"method": "r²SCAN", "program": "our DFT code", "energy_above_hull_meV_per_atom": 12, "magnetic_order": "none"}, "notes_on_the_results": {"notes": ["Within 1.5 eV of the Fermi level the density of states, per eV and atom and averaged over about 0.1 eV, is highest (2.04) at the lower end of that range. Within 1.5 eV of the Fermi level it is lowest (0.46) at −0.25 eV."]}, "run_times": {"this_property": ["Our DFT code, r²SCAN single point with density of states, 2 runs (16 atoms, 5×5×5 k-mesh, 9×9×9 k-mesh for the density of states): 53 to 57 s each on 16 vCPUs (AMD EPYC).", "Of these, the runs added for the analysis of the shells (methods run: r²SCAN) used 15 vCPU-minutes.", "Of these, the runs added for the analysis of the Fermi level (methods run: r²SCAN) used 14 vCPU-minutes.", "A calculation may also rest on runs that weren't added for it."]}}